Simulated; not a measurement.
{"formula": "La3Cu4Zn7", "space_group": "C2/m", "property": "electric field gradients and quadrupole couplings", "method": {"name": "r²SCAN", "program": "dft", "known_error": "In our tests on 74 crystals, 83 quadrupole couplings of various elements lay typically 10% from the measured ones, and within 25% four times in five, though small ones can be far off."}, "notes": ["The gradients are for atoms at rest. Vzz is the tensor's principal value of largest size. A coupling is the size of eQVzz/h, for the isotope's tabulated quadrupole moment Q (Stone, IAEA, INDC(NDS)-0833, 2021). A site's number counts its element's sites in the structure's order."], "caution": "Some of these results are doubtful; see the notes after them.", "structure": {"cell": {"a": 15.668, "b": 4.372, "c": 8.911, "beta": 122.94}, "sites": [["La", "2a", 0, 0, 0], ["La", "4i", 0.2989, 0, 0.2985], ["Cu", "4i", 0.125, 0, 0.8381], ["Cu", "4i", 0.3391, 0, 0.6996], ["Zn", "2c", 0, 0, 0.5], ["Zn", "4i", 0.137, 0, 0.4183], ["Zn", "4i", 0.3339, 0, 0.9837], ["Zn", "4i", 0.499, 0, 0.6976]], "relaxed_in": "r²SCAN", "starting_structure": "a calculated one from the Alexandria database"}, "values": {"sites": {"La1": {"Vzz_1e21_V_per_m2": 2.55, "asymmetry": 0.4, "isotope": "139La", "quadrupole_coupling_size_MHz": 12.7, "highest_NQR_line_MHz": 2.68}, "La2": {"Vzz_1e21_V_per_m2": -5.66, "asymmetry": 0.28, "isotope": "139La", "quadrupole_coupling_size_MHz": 28.2, "highest_NQR_line_MHz": 5.99}, "Cu1": {"Vzz_1e21_V_per_m2": 6.24, "asymmetry": 0.1, "Vzz_axis": "at 76° to its shortest bond (to Zn)", "isotope": "63Cu", "quadrupole_coupling_size_MHz": 33.2, "highest_NQR_line_MHz": 16.6}, "Cu2": {"Vzz_1e21_V_per_m2": -3.63, "asymmetry": 0.44, "Vzz_axis": "at 37° to its shortest bond (to Zn)", "isotope": "63Cu", "quadrupole_coupling_size_MHz": 19.3, "highest_NQR_line_MHz": 9.95}, "Zn1": {"Vzz_1e21_V_per_m2": -4.64, "asymmetry": 0.11, "isotope": "67Zn", "quadrupole_coupling_size_MHz": 13.7, "highest_NQR_line_MHz": 4.1}, "Zn2": {"Vzz_1e21_V_per_m2": 3.96, "asymmetry": 0.55, "isotope": "67Zn", "quadrupole_coupling_size_MHz": 11.7, "highest_NQR_line_MHz": 3.33}, "Zn3": {"Vzz_1e21_V_per_m2": -4.37, "asymmetry": 0.9, "isotope": "67Zn", "quadrupole_coupling_size_MHz": 12.9, "highest_NQR_line_MHz": 3.47}, "Zn4": {"Vzz_1e21_V_per_m2": 3.93, "asymmetry": 1.0, "isotope": "67Zn", "quadrupole_coupling_size_MHz": 11.6, "highest_NQR_line_MHz": 3.07}}}, "ground_state": {"method": "r²SCAN", "program": "dft", "energy_above_hull_meV_per_atom": 42, "magnetic_order": "none"}, "notes_on_the_results": {"notes": ["By Löwdin's projections, Cu1's d orbitals hold 9.76 electrons, and dxy + dx²−y² − (dxz + dyz)/2 − dz² is +0.02, with z along the axis of Vzz; Cu2's d orbitals hold 9.75 electrons, and dxy + dx²−y² − (dxz + dyz)/2 − dz² is 0.00, with z along the axis of Vzz. These counts move charge from anions to cations, so they compare only between sites with like neighbours, and to about 0.03 electron. A positive imbalance makes Vzz more positive, but uneven p orbitals, which aren't counted, often outweigh it.", "At La1, La2, Zn1, Zn2, Zn3 and Zn4, a coarser mesh of k-points may change the gradient by up to a quarter, or by 0.04 × 10²¹ V/m² where it is small.", "Where the asymmetry is near 1, Vzz's sign and axis say little."]}, "run_times": {"this_property": ["r²SCAN single point with electric field gradients, 2 runs (14 atoms): 28 s (360 k-points) and 35 s (756 k-points) on 16 vCPUs.", "r²SCAN single point (14 atoms, 360 k-points): 49 s on 16 vCPUs (Intel Xeon).", "Together these used 30 vCPU-minutes."]}}